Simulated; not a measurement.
{"formula": "Zn2SiO4", "space_group": "Pnma", "property": "point defect", "of": {"defect": "Si on Zn's site"}, "method": {"name": "r²SCAN supercell at one k-point, searched from several starting structures in PBEsol, corrected for its size, and set against HSE06's band edges", "program": "VASP 6.6.1, with our DFT code for the band edges and the permittivity, and pydefect 0.10.1 for the correction", "known_error": "This sort of defect wasn't checked systematically, but donors' levels deeper than 0.1 eV were 0.4 eV from measured ones on average, and anion vacancies' 0.6 eV; formation energies were 0.5 eV off for Schottky and Frenkel pairs, nearly all in halides, and a like calculation of neutral oxygen vacancies was 0.8 eV off."}, "notes": ["Charges from +2 to 0 were calculated, in a supercell of 112 atoms whose images lie 12.1 Å apart. There, at one mean-value k-point, away from Γ, VASP relaxed twelve defect structures with PBEsol, and then, with r²SCAN, the best at each charge that the defect held. A relaxation stops, often at its first step in the second functional, once it is predicted to gain under 4 meV more in the first or 8 meV in the second, and that gain is counted. One that runs out of steps may have up to 50 meV left. The size correction (after Kumagai and Oba) uses a static permittivity of 6.2 to 6.8 by axis.", "The remaining notes are on the crystal's structure and ground state.", "The measured crystal that matches it was made under high pressure, and may be only metastable at normal pressure.", "A real form can lie above another if it is made at high pressure or temperature. DFT can also misrank two forms, as r²SCAN puts rutile above anatase, and hcp Co above bcc.", "The gap in r²SCAN is typically 20 to 30% too narrow, by our tests."], "caution": "Some of these results are doubtful; see the notes after them.", "structure": {"cell": {"a": 10.279, "b": 6.657, "c": 5.064}, "sites": [["Zn", "8d", 0.156, 0.0004, 0.1755], ["Si", "4c", 0.4079, 0.25, 0.1767], ["O", "4c", 0.0606, 0.25, 0.2383], ["O", "4c", 0.3878, 0.25, 0.8567], ["O", "8d", 0.1629, 0.5497, 0.795]], "relaxed_in": "r²SCAN", "starting_structure": "a measured one from the Crystallography Open Database"}, "values": {"host_band_gap_eV": 4.71, "stable_charges": [2, 1], "further_charges_may_be_stable": true, "transition_levels": [{"charges": "+2/+1", "above_valence_band_eV": null, "below_conduction_band_eV": null}], "formation_energy_with_fermi_level_at_valence_band_top_eV": {"+2": -4.38, "+1": null}, "formation_energy_with_fermi_level_in_mid_gap_eV": 0.33, "growth_for_these_energies": {"favours_the_defect": "most", "chemical_potentials_from_elements_at_0_K_eV": {"Si": -2.39, "Zn": 0.0}, "in_equilibrium_with": ["elemental Zn", "solid SiO₂ from the Materials Project"]}, "opposite_growth": {"chemical_potentials_from_elements_at_0_K_eV": {"Si": -6.99, "Zn": -2.17}, "in_equilibrium_with": ["O₂ gas at 1000 K and 1 bar", "solid ZnO from the Materials Project"], "adds_to_formation_energy_eV": 2.43}}, "ground_state": {"method": "r²SCAN", "program": "our DFT code", "energy_above_hull_meV_per_atom": 14, "magnetic_order": "none"}, "notes_on_the_results": {"notes": ["Aligned by the mean electrostatic potential, HSE06's valence-band top lies 0.92 eV below r²SCAN's, and its conduction-band bottom 0.41 eV above r²SCAN's, whose gap is 3.37 eV with the supercell's settings. Unless it is said below, a deep level stays put while those edges move, so its depth changes by that edge's shift.", "The level (+2/+1) isn't settled: at a charge of +1, no state was found that holds its electron, but with a calculated band mass of 0.38 free-electron masses that would be bound too tightly for a hydrogen-like model. Whatever that state's energy, the charges +2 and 0 cross 4.46 eV above the valence-band top and 0.25 eV below the conduction-band bottom.", "At a charge of +2, it has 4 O at 1.65 Å, where Zn had 4 O at 1.96 to 1.98 Å. At a charge of 0, it has 3 O at 1.77 to 1.81 Å, where Zn had 4 O at 1.96 to 1.98 Å (of which 1 O is now 2.93 Å away), and one O atom has moved 1.1 Å away from the defect's site.", "No run was made at a negative charge, since the search stops where PBEsol shows no level of the defect's own for more electrons, so such a state isn't ruled out.", "These further numbers aren't settled. With a calculated band mass of 0.38 free-electron masses, a hydrogen-like model would bind the electron at a charge of +1 by roughly 0.49 eV, though it doesn't hold for so tight an orbit.", "Whether a charge more negative than +1 is stable isn't known, since that turns on an energy that this method can't give.", "These numbers aren't settled, and are only for information. With the Fermi level at the valence-band top, the formation energy came out at 0.08 eV or less at a charge of +1 and 4.54 eV at 0. A bound isn't a run's energy, but that of the next charge with a weakly bound carrier added.", "O₂ is taken as no richer than at 1000 K and 1 bar, and all else is at 0 K. With the Fermi level less than 2.19 eV above the valence-band top its energy is below zero, so it would form until it had pushed the Fermi level back.", "Only the nearest neighbours are listed, so longer bonds may be left out. HSE06 often makes so wide a gap too narrow, by a few tenths of an eV or, in the widest, by over 2 eV, so levels may lie further from one edge or both than is given, and one just inside the true gap may be missed. The edges' error also passes into the formation energies of charged states, and of those with a shallow or localised carrier.", "The remaining notes are on the crystal's structure and ground state.", "The crystal lies 14 meV per atom above another structure of this formula, a measured one (COD 9007627) in space group R-3."]}, "run_times": {"this_property": ["Our DFT code, r²SCAN single point (28 atoms, 36 k-points): 15 s on 4 vCPUs (AMD EPYC).", "Our DFT code, HSE06 single point (28 atoms, 18 k-points): 49 s on 16 vCPUs (AMD EPYC).", "Our DFT code, r²SCAN single point with band energies (28 atoms, 64 k-points, bands at 4 k-points): 20 s on 4 vCPUs (AMD EPYC).", "Our DFT code, r²SCAN DFPT Γ-point phonons, permittivity and Born charges with their ground state (28 atoms, 36 k-points, further k-points of its own for the field's response): 82 s on 16 vCPUs (AMD EPYC).", "pydefect, finite-size charge corrections, 8 runs: 2 to 3 s each on 4 vCPUs (AMD EPYC), summing to 19 s.", "Its runs, timed or not, include those on the perfect crystal, and any on an element, but not those behind its hull of competing phases."]}}